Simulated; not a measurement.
{"series": "Exchange of hydroxide, oxide or water for Cl⁻, and a proton, to give M(V) with 2 × chloride, at a net charge of −1", "what_changes": "the element M", "about": "These values are gathered from the members' own records, and the series may have further members that aren't given here. A pair of members is compared in the methods that have both. The methods disagree on it if two put it in opposite orders, each by more than any stated margin, and it's otherwise too close to tell if one is within that margin. Signs are counted likewise. A percentage is null where the mean size is within the margin. Agreement between methods doesn't show that they're right.", "quantities": [{"quantity": "log₁₀ K of exchange, with 12 outer waters", "methods_and_checks": ["Single points in def2-TZVPD and SMD water, with any CCSD(T) in a local approximation (DLPNO) and near its basis limit, on B3LYP-D4's structures and vibrations of the lowest forms that a learned potential proposed, at 25 °C. Any CCSD(T) has ωB97M-V's outer waters. All methods share their arrangements, which scatter by about 6 kJ/mol a solute, so small differences between members may be chance. We found too few measured constants of this sort to check it. As a rough guide, this is the check of our binding constants. Against 553 binding constants that were measured, or follow from measured constants, ωB97M-V's values with 12 outer waters were 2.5 powers of ten off on average (50% of their mean size), with a mean error of +1.8.", {"for": ["V", "Nb", "Ta"], "about": "The local approximation can err more for a metal's oxo ions than for other species. On seven such reactions it was within 0.04 eV of canonical CCSD(T) for four, and off by 1.0, 2.2 and 2.3 powers of ten for the rest, the last being for HMnO₄'s pKa with no outer waters, which it puts at −2.0 against the canonical −4.3 (about 50% off)."}], "members": [{"member": "V", "note": "[VO₂Cl(OH)]⁻ + Cl⁻ + H⁺ ⇌ [VO₂Cl₂]⁻ + H₂O. Its record lists a doubt.", "ωB97M-V": -4.4, "PBE0-D3(BJ)": -4.7, "r²SCAN-D4": -6.5}, {"member": "Nb", "note": "[NbOCl(OH)₃(H₂O)]⁻ + Cl⁻ + H⁺ ⇌ [NbOCl₂(OH)₂(H₂O)]⁻ + H₂O.", "ωB97M-V": -1.8, "PBE0-D3(BJ)": -3.0, "r²SCAN-D4": -4.4}, {"member": "Mo", "note": "[MoOCl(OH)₃(H₂O)]⁻ + Cl⁻ + H⁺ ⇌ [MoOCl₂(OH)₂(H₂O)]⁻ + H₂O.", "ωB97M-V": -0.7, "PBE0-D3(BJ)": -1.5, "r²SCAN-D4": -2.6}, {"member": "Sb", "note": "[SbCl(OH)₅]⁻ + Cl⁻ + H⁺ ⇌ [SbCl₂(OH)₄]⁻ + H₂O.", "ωB97M-V": -0.3, "PBE0-D3(BJ)": -0.4, "r²SCAN-D4": -1.7, "CCSD(T)": 1.0}, {"member": "Ta", "note": "[TaOCl(OH)₃(H₂O)]⁻ + Cl⁻ + H⁺ ⇌ [TaCl₂(OH)₄]⁻ + H₂O.", "ωB97M-V": -1.9, "PBE0-D3(BJ)": -2.5, "r²SCAN-D4": -3.4, "CCSD(T)": -3.8}]}, {"quantity": "log₁₀ K of exchange, with no outer waters", "methods_and_checks": ["Single points in def2-TZVPD and SMD water, with any CCSD(T) in a local approximation (DLPNO) and near its basis limit, on B3LYP-D4's structures and vibrations of the lowest forms that a learned potential proposed, at 25 °C. Each species' form was chosen by ωB97M-V, allowing for outer waters, and so needn't be its lowest without them, or in another method. We found too few measured constants of this sort to check it. As a rough guide, this is the check of our binding constants. Against 553 binding constants that were measured, or follow from measured constants, ωB97M-V's values with no outer waters were 9.3 powers of ten off on average (185% of their mean size), with a mean error of +9.3.", {"for": ["V", "Nb", "Ta"], "about": "The local approximation can err more for a metal's oxo ions than for other species. On seven such reactions it was within 0.04 eV of canonical CCSD(T) for four, and off by 1.0, 2.2 and 2.3 powers of ten for the rest, the last being for HMnO₄'s pKa with no outer waters, which it puts at −2.0 against the canonical −4.3 (about 50% off)."}], "members": [{"member": "V", "note": "[VO₂Cl(OH)]⁻ + Cl⁻ + H⁺ ⇌ [VO₂Cl₂]⁻ + H₂O. Its record lists a doubt.", "ωB97M-V": 4.5, "PBE0-D3(BJ)": 7.8, "r²SCAN-D4": 6.5, "LC-ωPBE-D3(BJ)": 7.8}, {"member": "Nb", "note": "[NbOCl(OH)₃(H₂O)]⁻ + Cl⁻ + H⁺ ⇌ [NbOCl₂(OH)₂(H₂O)]⁻ + H₂O.", "ωB97M-V": 6.3, "PBE0-D3(BJ)": 10.0, "r²SCAN-D4": 8.6, "CCSD(T)": 10.6}, {"member": "Mo", "note": "[MoOCl(OH)₃(H₂O)]⁻ + Cl⁻ + H⁺ ⇌ [MoOCl₂(OH)₂(H₂O)]⁻ + H₂O.", "ωB97M-V": 7.6, "PBE0-D3(BJ)": 10.9, "r²SCAN-D4": 9.6, "LC-ωPBE-D3(BJ)": 10.8}, {"member": "Sb", "note": "[SbCl(OH)₅]⁻ + Cl⁻ + H⁺ ⇌ [SbCl₂(OH)₄]⁻ + H₂O.", "ωB97M-V": 4.8, "PBE0-D3(BJ)": 8.6, "r²SCAN-D4": 7.1, "LC-ωPBE-D3(BJ)": 7.8, "CCSD(T)": 7.7}, {"member": "Ta", "note": "[TaOCl(OH)₃(H₂O)]⁻ + Cl⁻ + H⁺ ⇌ [TaCl₂(OH)₄]⁻ + H₂O.", "ωB97M-V": 6.4, "PBE0-D3(BJ)": 9.9, "r²SCAN-D4": 8.8, "LC-ωPBE-D3(BJ)": 10.3, "CCSD(T)": 6.2}]}, {"quantity": "the product's shortest bond from the centre to that ligand, in Å", "methods_and_checks": ["B3LYP-D4 in C-PCM water, with no outer waters. Each species' form was chosen by ωB97M-V, allowing for outer waters, and so needn't be its lowest without them, or in another method."], "members": [{"member": "V", "note": "In [VO₂Cl₂]⁻.", "B3LYP-D4": 2.233}, {"member": "Nb", "note": "In [NbOCl₂(OH)₂(H₂O)]⁻.", "B3LYP-D4": 2.488}, {"member": "Mo", "note": "In [MoOCl₂(OH)₂(H₂O)]⁻.", "B3LYP-D4": 2.451}, {"member": "Sb", "note": "In [SbCl₂(OH)₄]⁻.", "B3LYP-D4": 2.461}, {"member": "Ta", "note": "In [TaCl₂(OH)₄]⁻.", "B3LYP-D4": 2.542}]}]}